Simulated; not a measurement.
{"formula": "BaSn3S4", "space_group": "Pm", "property": "band gap under pressure", "method": {"name": "r²SCAN+rVV10, from cells of slightly less and more volume with the shape and atoms relaxed, at 0 K", "program": "dft", "known_error": "In our tests of r²SCAN on nine mostly stiff crystals without moments, the gap's dE/d ln V was on average 1.0 eV from the measured one and its dE/dP 7 meV per GPa, though a soft crystal's error per GPa can be many times that."}, "notes": ["The slopes leave out spin–orbit coupling, which can change them."], "caution": "The crystal's structure or ground state is in some doubt; see the notes after the results.", "structure": {"cell": {"a": 4.485, "b": 4.088, "c": 11.506, "beta": 91.36}, "sites": [["Ba", "1a", 0, 0, 0], ["Sn", "1a", 0.2114, 0, 0.5109], ["Sn", "1b", 0.5421, 0.5, 0.7192], ["Sn", "1b", 0.7378, 0.5, 0.2432], ["S", "1a", 0.3734, 0, 0.2508], ["S", "1a", 0.92, 0, 0.7242], ["S", "1b", 0.4952, 0.5, 0.9392], ["S", "1b", 0.8496, 0.5, 0.4585]], "relaxed_in": "r²SCAN+rVV10", "starting_structure": "a calculated one from the Materials Project"}, "values": {"gap_slope_with_pressure_meV_per_GPa": -47.5, "gap_slope_with_log_volume_eV": 1.83, "least_direct_gap_slope_with_log_volume_eV": 1.43, "hydrostatic_bulk_modulus_GPa": 38.5}, "ground_state": {"method": "r²SCAN+rVV10", "program": "dft", "energy_above_hull_meV_per_atom": 43, "band_gap_eV": 1.01, "band_gap_with_spin_orbit_eV": 0.95, "magnetic_order": "none"}, "notes_on_the_results": {"notes": ["With 2% less and more volume (steps of 0.02 in ln V), and the shape and atoms relaxed, the pressure changes by +0.81 and −0.73 GPa, which is a bulk modulus of 38.5 GPa. Each 1% of volume changes a by 0.55%, b by 0.14% and c by 0.31%, and the angles too.", "The r²SCAN+rVV10 gap changes by −37 meV when squeezed and by +36 meV when stretched, so dE/d ln V is 1.83 eV and dE/dP is −47.5 meV per GPa.", "The least direct gap changes by −29 meV when squeezed and by +28 meV when stretched, so its dE/d ln V is 1.43 eV and its dE/dP is −37.2 meV per GPa.", "The remaining notes are on the crystal's structure and ground state.", "At its size, the gap in r²SCAN+rVV10 is typically 20 to 40% too narrow, by our tests, and can be under half the real one."]}, "run_times": {"this_property": ["r²SCAN+rVV10 relaxation in a fixed cell, 7 runs (8 atoms, 196 k-points): from 14 s (3 steps) to 25 s (6 steps) on 16 vCPUs, summing to 2.1 min.", "r²SCAN+rVV10 single point with band energies, 3 runs (8 atoms, 50 k-points, bands at 60 k-points): 15 to 16 s each on 4 vCPUs (Intel Xeon), summing to 46 s.", "Together these used 37 vCPU-minutes."]}}